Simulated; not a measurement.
{"formula": "LiCuSe", "space_group": "Pnma", "property": "relaxed structure and formation energy", "method": {"name": "r²SCAN", "program": "dft", "known_error": "On compounds other than oxides and halides in our tests, it missed measured formation enthalpies by 0.06 eV per atom and volumes by 1.6% on average. Its competing phases and elements may have used any of our builds. Put on one zero, their energies agreed within 0.13 meV per atom in nine of ten, but about one magnetic run in fifty ended in another state."}, "notes": ["A learned potential took the relaxation's first steps, and DFT finished it. No distortion of lower symmetry was looked for, except any that an order of spins or orbitals brings, so the crystal may be unstable against one.", "The hull is built from a list of measured and predicted phases of these elements, in the same method. Most of those were relaxed by a learned potential and then loosely by DFT, which in a few left the potential's cell as it was.", "In our tests the cohesive energies of 22 transition metals missed by 0.4 eV per atom on average, and a compound carries its elements' errors in proportion.", "The formation energy is relative to bcc Li, fcc Cu and trigonal Se.", "r²SCAN puts Cu's and Ag's filled d levels too high, so such a compound's gap is typically 0.6 to 1.1 eV too narrow, and can close."], "caution": "Some of these results are doubtful; see the notes after them.", "structure": {"cell": {"a": 6.639, "b": 3.892, "c": 7.254}, "sites": [["Li", "4c", 0.038, 0.25, 0.176], ["Cu", "4c", 0.1173, 0.25, 0.5545], ["Se", "4c", 0.2483, 0.25, 0.8767]], "relaxed_in": "r²SCAN", "before_relaxation": {"source": "a calculated one from the Alexandria database", "space_group": "Pnma", "cell": {"a": 6.672, "b": 3.921, "c": 7.315}, "sites": [["Li", "4c", 0.0385, 0.25, 0.1776], ["Cu", "4c", 0.1196, 0.25, 0.5552], ["Se", "4c", 0.2474, 0.25, 0.8768]]}}, "values": {"formation_energy_eV_per_atom": -0.765, "energy_above_hull_meV_per_atom": 29, "cohesive_energy_eV_per_atom": 3.43, "band_gap_eV": 1.07, "gap_is_direct": true, "least_direct_gap_eV": 1.07, "density_g_per_cm3": 5.3, "volume_Å3_per_atom": 15.62, "magnetic_order": "none", "dimensions_of_bonding": 3, "is_polar": false, "nearest_neighbours_Å": {"Cu–Se": 2.49, "Li–Se": 2.58}, "neighbours": {"Li": "5 Se (1 at 2.58, 2 at 2.75 and 2 at 2.81 Å) and 5 Cu (1 at 2.80, 2 at 2.94 and 2 at 3.13 Å)", "Cu": "4 Se (1 at 2.49 and 3 at 2.50 Å), 2 Cu at 2.61 Å and 5 Li (1 at 2.80, 2 at 2.94 and 2 at 3.13 Å) [CuSe₄ tetrahedron, angles 99 to 117°]", "Se": "4 Cu (1 at 2.49 and 3 at 2.50 Å) and 5 Li (1 at 2.58, 2 at 2.75 and 2 at 2.81 Å)"}, "shortest_distances_of_other_pairs_Å": {"Li–Li": 3.25}, "lowest_mixture_of_other_formulas": [{"formula": "Li2Se", "space_group": "Fm-3m", "share_of_atoms": 0.5, "formation_energy_eV_per_atom": -1.429, "structure_is_from": "the Materials Project"}, {"formula": "Cu3Se2", "space_group": "P-42_1m", "share_of_atoms": 0.417, "formation_energy_eV_per_atom": -0.191, "structure_is_from": "the Materials Project"}, {"formula": "Cu", "share_of_atoms": 0.083}], "energy_above_that_mixture_meV_per_atom": 29}, "notes_on_the_results": {"notes": ["Through its 5 Se, Li shares edges with 6 Li and 6 Cu, and corners with 8 Li (Li–Se–Li 135 to 140°) and 8 Cu. Through its 4 Se, Cu shares edges with 6 Li and 2 Cu, and corners with 8 Li and 8 Cu (Cu–Se–Cu 102 to 127°).", "Another structure of this formula, one built by analogy with a form of NaCuSe, in space group P4/nmm, lies 1 meV per atom above the crystal, which counts as a tie, and has nearly the same volume.", "No moments survive from a start with parallel spins.", "The band gap is direct, at Γ."]}, "run_times": {"relaxation_and_ground_state": ["The learned potential PET-MAD, first guess at the structure, which DFT may not use (12 atoms): 14 s on 4 vCPUs (AMD EPYC).", "r²SCAN single point, 2 runs (12 atoms): 12 s (54 k-points, spin-polarised) and 15 s (224 k-points) on 4 vCPUs (Intel Xeon).", "r²SCAN relaxation (12 atoms, 54 k-points, 6 steps): 11 s on 4 vCPUs (Intel Xeon).", "r²SCAN single point with band energies, 2 runs (12 atoms, 54 k-points): 9 s (bands at 4 k-points) and 16 s (bands at 93 k-points) on 4 vCPUs (Intel Xeon).", "Together these used 5.1 vCPU-minutes."]}}